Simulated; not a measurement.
{"formula": "Ti4Rh15Sn", "space_group": "P4/mmm", "property": "Mössbauer parameters", "of": {"nucleus": "119Sn"}, "method": {"name": "r²SCAN", "program": "dft", "known_error": "In our tests its isomer shifts missed 27 measured ones by 0.12 mm/s on average, and its splittings were typically a quarter off, and too large for tin(II)."}, "notes": ["The parameters are for atoms at rest. Velocities are for the γ ray of 23.87 keV. The splitting has the sign of eQVzz, for the excited level's tabulated quadrupole moment Q of −132 mb (Stone, IAEA, INDC(NDS)-0833, 2021).", "The isomer shift is against CaSnO₃ or SnO₂, from the density at the nucleus by a straight line that is fitted to the measured shifts of 27 sites. How well it ranks similar crystals hasn't been tested.", "Spin–orbit coupling is left out, which can move the gradients at and beside Sn. In our tests it moved some heavy elements' by next to nothing, and Bi's in Bi₂Se₃ by over half."], "structure": {"cell": {"a": 3.842, "c": 19.215}, "sites": [["Ti", "2g", 0, 0, 0.2018], ["Ti", "2g", 0, 0, 0.4011], ["Rh", "1c", 0.5, 0.5, 0], ["Rh", "2e", 0, 0.5, 0.5], ["Rh", "2h", 0.5, 0.5, 0.2038], ["Rh", "2h", 0.5, 0.5, 0.401], ["Rh", "4i", 0, 0.5, 0.1062], ["Rh", "4i", 0, 0.5, 0.3025], ["Sn", "1a", 0, 0, 0]], "relaxed_in": "r²SCAN", "starting_structure": "a guess, made by putting other elements into another crystal's structure, and relaxing or resizing it with learned potentials"}, "values": {"sites": {"Sn": {"isomer_shift_mm_per_s": 1.5, "quadrupole_splitting_mm_per_s": -0.25, "Vzz_1e21_V_per_m2": 3.03, "asymmetry": 0, "Vzz_axis": "along c"}}}, "ground_state": {"method": "r²SCAN", "program": "dft", "energy_above_hull_meV_per_atom": 2, "magnetic_order": "none"}, "notes_on_the_results": {"notes": ["By Löwdin's projections, Sn's valence shell holds 1.37 s and 2.66 p electrons, of which the p orbital along the axis of Vzz holds 0.90 electrons, and the two across it 0.88 each on average. These counts move charge from anions to cations, so they compare only between sites with like neighbours, and to about 0.03 electron. In our tests an imbalance of under 0.2 electron followed the gradient poorly. In a few test crystals an s electron was worth about +3.6 mm/s of shift, and a p electron −0.4."]}, "run_times": {"this_property": ["r²SCAN single point with electric field gradients, 2 runs (20 atoms): 28 s (324 k-points) and 39 s (676 k-points) on 16 vCPUs (Intel Xeon).", "r²SCAN single point (20 atoms, 864 k-points): 95 s on 16 vCPUs (Intel Xeon).", "Together these used 43 vCPU-minutes."]}}